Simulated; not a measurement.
{"formula": "OsCl4", "space_group": "Cmmm", "property": "lattice thermal conductivity", "of": {"temperature_K": 600}, "method": {"name": "the phonons' Boltzmann equation by relaxation times, with three-phonon and isotope scattering but none by spins, and wave-like tunnelling between branches, on forces from r²SCAN+rVV10", "program": "The DFT code and phono3py 4.13, with our own scripts for the force constants", "known_error": "In our tests near 300 K, some in PBEsol, crystals that were too anharmonic for this method or had imaginary modes came out at 0.3 to 4 times the measured value."}, "notes": ["The forces are those of the antiferromagnetic state that was calculated, at 0 K. Heat that the spins carry is left out, and so is their scattering of phonons. That scattering would lower the lattice's part, above all where the spins are disordered. In our test at 300 K, MnF₂, MnO and MnTe, and NiO and Fe₂O₃ with a U, came out at 0.7 to 1.4 times their measured conductivities, but Cr₂O₃ at 3.4 times.", "An element's sites are numbered in the order in which the structure lists them.", "Wavevectors q are in the reciprocal axes of the conventional cell.", "The values leave out spin–orbit coupling.", "The remaining notes are on the crystal's structure and ground state.", "Without a U, the gap in r²SCAN+rVV10 of a compound with moments on an open d shell can be several times too narrow.", "The magnetic orders were compared without spin–orbit coupling, which is strong on Os, and can change which is lowest.", "r²SCAN+rVV10 can choose the wrong magnetic order, or give one to a crystal that really has none."], "caution": "Some of these results are doubtful; see the notes after them.", "structure": {"cell": {"a": 7.949, "b": 8.169, "c": 3.585}, "sites": [["Os", "2a", 0, 0, 0], ["Cl", "4g", 0.2846, 0, 0], ["Cl", "4j", 0, 0.1911, 0.5]], "relaxed_in": "r²SCAN+rVV10", "starting_structure": "a calculated one from the Materials Project"}, "values": {"conductivity_W_per_m_K": null}, "ground_state": {"method": "r²SCAN+rVV10", "program": "dft", "energy_above_hull_meV_per_atom": 0, "magnetic_order": "antiferromagnetic"}, "notes_on_the_results": {"notes": ["The conductivity isn't settled, since the fitted force constants give imaginary phonons, among them a long sound wave of 7i cm⁻¹ at q = (0, 1/6, 0) (in the Brillouin zone of Cmmm), moving the atoms mostly along a, with 53% of its kinetic energy on Os and 47% on Cl (25% on Cl1 and 22% on Cl2), which may be the fit's error or a real instability.", "With the imaginary modes simply left out, phono3py gives 2.5 W/(m K) at 600 K, as a mean over directions, with principal values from 0.39 to 6.6. That is by relaxation times and tunnelling, and without four-phonon scattering. It may be far off, and counts as no value. In our test in DFT, five real crystals with modes of up to 110i cm⁻¹ came out at 0.3 to 1.9 times their measured conductivities.", "A separate calculation of its harmonic spectrum, by frozen waves, found no imaginary mode at its own wavevectors.", "The remaining notes are on the crystal's structure and ground state.", "Learned potentials relaxed some other structures of this formula and put them higher, and DFT didn't calculate them, so one may still be lower.", "By the formula's charges, its Os has four 5d electrons, and in an octahedron spin–orbit coupling usually leaves such an ion with no moment (J = 0). So the real crystal may well have no moments on Os, and no order of them. In our tests K₂OsBr₆ and Ba₂YIrO₆ kept their moments even with the coupling, though both are really non-magnetic (Warzanowski et al., doi:10.1103/PhysRevB.108.125120, 2023; and Hammerath et al., arXiv:1707.06027, 2017)."]}, "run_times": {"this_property": ["Drawing of randomly displaced supercells: 1 s on 4 vCPUs (AMD EPYC).", "r²SCAN+rVV10 single point, 86 runs (spin-polarised): from 8 s (30 atoms, 2×2×2 k-mesh) to 41 s (50 atoms, 18 k-points) on 16 vCPUs (AMD EPYC), summing to 25 min.", "PBEsol+U single point, 5 runs (10 atoms, spin-polarised): from 6 s (24 k-points, light settings) to 24 s (192 k-points) on 4 vCPUs (AMD EPYC), summing to 53 s.", "PBEsol+U search for the lowest filling of the orbitals, 2 runs (10 atoms, 12 k-points, spin-polarised, light settings): 3 to 4 s each on 4 vCPUs (AMD EPYC).", "PBEsol+U relaxation, 2 runs (10 atoms, spin-polarised): 12 s (168 k-points, 2 steps) and 14 s (84 k-points, 9 steps) on 16 vCPUs (AMD EPYC).", "PBEsol+U relaxation (10 atoms, 72 k-points, spin-polarised, 2 steps): 14 s on 4 vCPUs (AMD EPYC).", "PBEsol+U single point with band energies (10 atoms, 168 k-points, bands at 118 k-points, spin-polarised): 13 s on 16 vCPUs (AMD EPYC).", "PBEsol+U single point with band energies (10 atoms, 168 k-points, bands at 15 k-points, spin-polarised): 20 s on 4 vCPUs (AMD EPYC).", "PBEsol+U DFPT permittivity and Born charges with their ground state (10 atoms, 90 k-points, further k-points of its own for the field's response, spin-polarised): 36 s on 16 vCPUs (AMD EPYC).", "phono3py, harmonic phonons, after a fit of force constants to given forces (5 atoms, 2,394 q-points): 12 s on 16 vCPUs (AMD EPYC).", "phono3py, phonon Boltzmann transport by relaxation times with three-phonon scattering, after a fit of force constants to given forces (5 atoms, 2,394 q-points): 3.1 min on 16 vCPUs (AMD EPYC).", "Together these used 8.0 vCPU-hours."]}}